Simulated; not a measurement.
{"formula": "Sr2Pt4In3", "space_group": "Cmce", "property": "optical response and colour of a metal", "method": {"name": "r²SCAN", "program": "dft", "known_error": "In our tests on 21 metals, its reflectance near 633 nm missed the measured one by 4 percentage points in the median, but by 19 to 28 in copper, TiN and AuAl₂, and in an earlier test by 38 in VN."}, "notes": ["The spectrum is that of independent particles, without local fields or spin–orbit coupling. The free electrons' damping isn't calculated, but taken as 0.1 eV. The transitions between bands are smeared by 0.1 eV, and their lifetimes, which would smooth peaks and dips, are left out.", "A reflectance is a flat surface's at normal incidence, and the colour is that of its mirror reflection in daylight. They and ε are means over polarisations. The film is free-standing and has that mean ε, and the sunlight is AM1.5G. The sphere is far smaller than the wavelength, and a value for a range is a mean over photon energy.", "The lowest plasmon is taken as the first energy at which ε₁ rises through zero with an ε₂ under 2, or under 5 if that zero is sharp. The strongest peak of energy loss can lie far higher. Over 8 eV ε₁ often grazes zero, so the plasmon can be many eV wide, and another zero could have counted. Its energy hasn't been tested against measurement."], "values": {"unscreened_plasma_energy_of_free_electrons_eV": 3.62, "least_unscreened_plasma_energy_over_polarisations_eV": 3.22, "polarisation_of_plasmon_and_onset": "along c", "lowest_plasmon_eV": 12.0, "interband_onset_eV": null, "reflectance_percent": {"450 nm": 48, "550 nm": 53, "633 nm": 61, "650 nm": 62}, "permittivity_at_633_nm": {"ε1": -7.2, "ε2": 13}, "interband_ε2": {"0.5 eV": 84, "0.75 eV": 62, "1 eV": 44, "1.25 eV": 30, "1.5 eV": 20, "2 eV": 12, "3 eV": 9.6, "5 eV": 5.5}, "plasmonic_quality_−ε1/ε2_at_633_nm": 0.57, "colour_CIELAB": {"L*": 78, "a*": 4, "b*": 5, "C*": 7}, "sunlight_absorbed_by_an_opaque_piece_percent": 36, "daylight_through_a_10_nm_film_percent": 35, "width_of_hyperbolic_range_eV": 0.0, "absorption_of_a_small_sphere_in_water_um2_per_um3": {"400 to 700 nm": 23, "700 to 1350 nm": 4.9}, "mean_interband_ε2_from_800_to_2500_nm": 46}, "structure": {"cell": {"a": 6.081, "b": 16.688, "c": 7.661}, "sites": [["Sr", "8f", 0, 0.1004, 0.4102], ["Pt", "8e", 0.25, 0.4292, 0.25], ["Pt", "8f", 0, 0.1721, 0.019], ["In", "4a", 0, 0, 0], ["In", "8e", 0.25, 0.2639, 0.25]], "relaxed_in": "r²SCAN", "starting_structure": "a calculated one from the Alexandria database"}, "ground_state": {"method": "r²SCAN", "program": "dft", "energy_above_hull_meV_per_atom": 30, "magnetic_order": "none"}, "notes_on_the_results": {"notes": ["The free electrons' plasma energy is 3.62 eV (3.2 along a, 3.6 along b and 4.0 along c). The plasmon is given for light polarised along c, where the crystal conducts best. With the transitions between bands, the lowest plasmon lies at 12.00 eV, where that polarisation's ε₁ rises through zero and ε₂, with the free electrons' part, is 1.3.", "For light polarised along c, the ε₂ of the transitions between bands is already over 1 at 0.3 eV, the lowest energy that is looked at, so no onset is given. A clear window, in which it stays under 1 just above the plasmon, is looked for only where the plasmon lies under 5 eV.", "At 633 nm, depending on the polarisation, it reflects 57% along a, 62% along b and 63% along c, a contrast of 5 points by the unrounded values.", "The absorption of a small sphere of it in water has no strong, clear peak between 0.5 and 5 eV, but rises to 72 μm² per μm³ by 5 eV. The sphere's plasmon needs ε₁ near −3.5 and a small ε₂.", "From 4.17 eV to 6.08 eV, ε₁ is negative for one polarisation and positive for another, and that is the widest of several such stretches. But to count as hyperbolic it has to be larger in size than ε₂ in both, and no such range is 0.05 eV wide. Within that stretch it comes nearest at 5.80 eV, where ε is 0.72 + 4.8i along a, −1.2 + 4.6i along b and −0.14 + 4.9i along c."]}, "run_times": {"this_property": ["r²SCAN single point with independent-particle optics (18 atoms, 160 k-points, 80-point k-mesh for the optics, 303 bands, k·p interpolation between the k-points): 2.5 min on 16 vCPUs (Intel Xeon)."]}}